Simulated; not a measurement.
{"formula": "Hf4Cr4Si7", "space_group": "I4/mmm", "property": "magnetic ground state among collinear orders", "method": {"name": "r²SCAN", "program": "dft", "known_error": "On metals of V to Ni other than oxides and halides in our tests, it told rightly whether a magnet has a net moment or is an antiferromagnet in 82 of 96, made strong magnets' net moments 14% too large on average, and gave moments to 13 of 22 that have no magnetic order. Its competing phases and elements may have used one too. Put on one zero, their energies agreed within 0.13 meV per atom in nine of ten, but about one magnetic run in fifty ended in another state."}, "notes": ["The moments are spins alone, and a site's is that within a sphere whose radius is about 0.4 of its atom's shortest bond.", "The values with spin–orbit coupling rest on a further run, with no atom moved and the spins started along c. All the others leave it out.", "r²SCAN puts the magnetic metals Cr, Fe and Co too low in energy beside many of their compounds, so one that has been made can seem unstable, most of all where that element is among its competing phases.", "r²SCAN can give a metal moments that are too large, or that the real one lacks, and can choose the wrong order."], "caution": "Some of these results are doubtful; see the notes after them.", "values": {"magnetic_order": "antiferromagnetic", "kind_of_order_is_decided_in_this_method": true, "net_moment_μB_per_formula_unit": 0.0, "site_moments_μB": {"Cr": [1.83, -1.83]}, "with_spin_orbit": {"sizes_of_spin_moments_μB": {"Cr": 1.83}}, "without_it_on_the_same_k_points": {"sizes_of_spin_moments_μB": {"Cr": 1.83}}, "list_of_orders": [{"order": "the ground state's order (spins opposed in all of the Cr–Cr pairs at 2.53 Å, none at 3.81 Å and none at 3.94 Å)", "energy_meV_per_magnetic_atom": -133}, {"order": "spins opposed in all of the Cr–Cr pairs at 2.53 Å, all at 3.81 Å and none at 3.94 Å", "energy_meV_per_magnetic_atom": -93}, {"order": "spins opposed in all of the Cr–Cr pairs at 2.53 Å, none at 3.81 Å and half at 3.94 Å", "energy_meV_per_magnetic_atom": -81}, {"order": "spins opposed in all of the Cr–Cr pairs at 2.53 Å, none at 3.81 Å and all at 3.94 Å", "energy_meV_per_magnetic_atom": -70}, {"order": "parallel spins (0.6 μB on Cr)", "energy_meV_per_magnetic_atom": 0}]}, "structure": {"cell": {"a": 13.266, "c": 5.069}, "sites": [["Hf", "8h", 0.3638, 0.3638, 0], ["Hf", "8i", 0.1936, 0, 0], ["Cr", "16k", 0.1485, 0.6485, 0.25], ["Si", "4e", 0, 0, 0.2497], ["Si", "8h", 0.2047, 0.2047, 0], ["Si", "8i", 0.4108, 0, 0], ["Si", "8j", 0.2122, 0.5, 0]], "relaxed_in": "r²SCAN", "starting_structure": "a calculated one from the Materials Cloud three-dimensional crystals database, as copied in the data set Massive Atomic Diversity"}, "ground_state": {"method": "r²SCAN", "program": "dft", "energy_above_hull_meV_per_atom": 16}, "notes_on_the_results": {"notes": ["By their coarse meshes of k-points, the list's energies can be several meV off.", "Spins are opposed in all of the Cr–Cr pairs at 2.53 Å. The spins form alternating (001) layers, 2.5 Å apart.", "This is the lowest state found from 44 collinear starts. The list's distances and energies, per Cr, are from rougher runs with fewer k-points, on one structure close to the final one. With the two compared states relaxed and with the full k-points, this state lies 87 meV per Cr below parallel spins. The list leaves out further states, from −19.5 up."]}}